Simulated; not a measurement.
{"formula": "HgCd3Se4", "space_group": "P-43m", "property": "point defect", "of": {"defect": "Cd on Hg's site"}, "method": {"name": "HSE06 supercell at one k-point, with the atoms held where r²SCAN+rVV10 left them after a search in PBEsol, and corrected for its size", "program": "VASP 6.6.1, with our DFT code for the band gap and the permittivities, and pydefect 0.10.1 for the correction"}, "notes": ["Charges from +2 to −2 were calculated, in a supercell of 48 atoms whose images lie 10.6 Å apart. There, at one mean-value k-point, away from Γ, VASP relaxed 16 defect structures with PBEsol, and then, with r²SCAN+rVV10, the best at each charge that the defect held. A relaxation stops, often at its first step in the second functional, once it is predicted to gain under 4 meV more in the first or 8 meV in the second, and that gain is counted. One that runs out of steps may have up to 50 meV left. The size correction (after Kumagai and Oba) uses a static permittivity of 13.1.", "An electron that might trap itself beside it wasn't sought. Only the nearest neighbours are listed, so longer bonds may be left out.", "The remaining notes are on the crystal's structure and ground state.", "Without spin–orbit coupling, a narrow gap in r²SCAN+rVV10 of a compound of Sb, Te, Hg or Tl can be too wide as well as too narrow.", "With spin–orbit coupling a gap in r²SCAN+rVV10 is usually too narrow, so it needn't be nearer the real one than the gap without."], "structure": {"cell": {"a": 6.112}, "sites": [["Hg", "1a", 0, 0, 0], ["Cd", "3c", 0, 0.5, 0.5], ["Se", "4e", 0.2516, 0.2516, 0.2516]], "relaxed_in": "r²SCAN+rVV10", "starting_structure": "a calculated one from the Alexandria database"}, "values": {"host_band_gap_eV": 1.07, "stable_charges": [0], "transition_levels": []}, "ground_state": {"method": "r²SCAN+rVV10", "program": "our DFT code", "energy_above_hull_meV_per_atom": 9, "magnetic_order": "none"}, "notes_on_the_results": {"notes": ["VASP then ran HSE06 on one of the defect's structures and on the perfect cell, with the atoms held. Those are the states that were stable in r²SCAN or might become so, and the hybrid hasn't tested any other charge. The valence-band top is the perfect cell's highest level, moved by r²SCAN's step from its k-point to the true top, and the gap of 1.1 eV is HSE06's by our DFT code. These values leave out spin–orbit coupling, which narrows the ground state's gap by 0.11 eV.", "The defect is neutral at every Fermi level, with no level found in the gap. No positive state was found to be stable in the gap. No negative state was found to be stable in the gap.", "Counting from the valence-band top, the study from r²SCAN+rVV10's energies, in the same gap, has no level in the gap.", "At a charge of 0, it has 4 Se at 2.64 Å, where Hg had 4 Se at 2.66 Å."], "on_the_method": {"known_error": "This sort of defect wasn't checked systematically, but donors' levels deeper than 0.1 eV were 0.3 eV from measured ones on average, and anion vacancies' 0.5 eV."}}, "run_times": {"this_property": ["Our DFT code, r²SCAN single point, 2 runs (8 atoms): 7 s (54 k-points) and 10 s (256 k-points) on 4 vCPUs (AMD EPYC).", "Our DFT code, r²SCAN single point with band energies, 2 runs (8 atoms, 5×5×5 k-mesh): 6 s (bands at 2 k-points) and 14 s (bands at 36 k-points) on 4 vCPUs (AMD EPYC).", "Our DFT code, HSE06 single point (8 atoms, 5×5×5 k-mesh): 26 s on 16 vCPUs (AMD EPYC).", "Our DFT code, r²SCAN single point with band energies (8 atoms, 5×5×5 k-mesh, bands at 4 k-points): 6 s on 4 vCPUs (Intel Xeon 6975P-C).", "Our DFT code, r²SCAN DFPT Γ-point phonons, permittivity and Born charges with their ground state (8 atoms, 256 k-points, further k-points of its own for the field's response): 2.3 min on 4 vCPUs (AMD EPYC 9R45).", "pydefect, finite-size charge corrections, 13 runs: 2 to 4 s each on 4 vCPUs (Intel Xeon), summing to 39 s.", "Its runs, timed or not, include those on the perfect crystal, and the semilocal search for the defect's structures."]}}